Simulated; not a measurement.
{"formula": "KInP2S7", "space_group": "C2", "property": "core-level shift in X-ray photoemission", "of": {"line": "P 2p", "reference": "CoP, in space group 62"}, "method": {"name": "r²SCAN without spin–orbit coupling, with a core electron taken out of one atom in a supercell of 33 atoms, and the valence electrons relaxed (ΔSCF). Our own script subtracts the reference crystal's result", "program": "VASP 6.6.1, with our DFT code and pydefect 0.10.1 for a charged supercell's images", "known_error": "In our tests on 31 lines of mostly covalent crystals with a gap and no oxygen or halogen, it missed the measured shifts by 0.3 eV on average, usually too high, and by about 0.9 in diamond, AlN and ZnS, while in ionic oxides most shifts were about 1 eV too high."}, "notes": ["The hole leaves the supercell charged. The screening part includes a correction of +0.49 eV for its periodic images, with the electrons' permittivity of 3.8 to 5.0 that our DFT code gives in r²SCAN.", "Counted from the valence band's top, as the known error's measurements of such crystals are too, a shift tells as much of that top as of the atom's charge. Counted from the Fermi level, as most spectra are, the line would lie higher by up to that top's real distance from the conduction band. The top is r²SCAN's, whose error differs between kinds of state, so a small shift between two crystals with unlike tops may be the functional's.", "A positive shift is a higher binding energy than the reference's. The initial-state part is from the level's depth in the ground state, and the screening part is positive where the hole is screened less well than in the reference. Satellites, vibrations and surfaces are left out.", "The level's depth is from the crystal's own cell, and the screening part from two runs of the supercell with the same settings, with the hole and without. There the hole's atom is a species of its own, and the others may have softer PAW files.", "The reference was calculated at its measured structure.", "The remaining notes are on the crystal's structure and ground state.", "The gap in r²SCAN is typically 20 to 30% too narrow, by our tests."], "structure": {"cell": {"a": 8.796, "b": 10.097, "c": 6.415, "beta": 98.08}, "sites": [["K", "2a", 0, 0, 0], ["In", "2b", 0, 0.5846, 0.5], ["P", "4c", 0.2003, 0.2471, 0.586], ["S", "2b", 0, 0.1257, 0.5], ["S", "4c", 0.1493, 0.4095, 0.748], ["S", "4c", 0.1726, 0.6248, 0.2072], ["S", "4c", 0.197, 0.772, 0.6721]], "relaxed_in": "r²SCAN", "starting_structure": "a measured one from the Crystallography Open Database"}, "values": {"binding_energy_from_the_valence_band_top_eV": 131.02, "binding_energy_shift_eV": 1.52, "initial_state_part_eV": 0.28, "screening_part_eV": 1.24, "counted_from": "the valence band's top", "reference_counted_from": "the Fermi level"}, "ground_state": {"method": "r²SCAN", "program": "our DFT code", "energy_above_hull_meV_per_atom": 0, "magnetic_order": "none"}, "run_times": {"this_property": ["Our DFT code, r²SCAN DFPT permittivity and Born charges with their ground state (11 atoms, 75 k-points, further k-points of its own for the field's response): 19 s on 16 vCPUs (AMD EPYC).", "pydefect, image-charge correction: 2 s on 4 vCPUs (AMD EPYC).", "Its runs, timed or not, include those on its reference."]}}